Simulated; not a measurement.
{"property": "binding of a point defect to a dislocation", "host": "SiC", "host_structure": "zinc-blende", "dislocation": "30° Shockley partial", "burgers_vector": "1/6⟨112⟩, 1.78 Å long", "line": "⟨110⟩", "glide_plane": "{111}", "core": "Si core", "form": "glide set, with its core atoms paired along the line", "defect": "P in place of C", "series": ["Substitutes for C, and its vacancy, at the 30° Shockley partial (Si core) in 3C-SiC, by defect", "P in place of C at the dislocations of 3C-SiC, by dislocation"], "definition": "The defect's energy in the perfect crystal less that at its best place found at the core, each over the same cell without it, so that a positive value means attraction. The defect is defined by the atoms added and removed, and may take any shape. The main value has the Fermi level at the middle of each method's own gap, and on each side the charge that HSE06 makes stable there, among those found. The cores' own bands keep their filling.", "cell": "A periodic cell of 576 atoms, 12.3 Å long along the line, has two straight dislocations of opposite sign, joined by a ribbon of intrinsic stacking fault. Each lies 15 Å from the nearest other, and the cell was strained to cancel its mean stress, except along the line. The two cores are chemically unlike. One dislocation takes the defect.", "method": "Plane-wave PAW DFT in our DFT code, at 0 K, with no vibrations or spin–orbit coupling. Every run has a cutoff of 330 eV (the middle of its fade, and below the program's default for many elements) and Gaussian smearing of 0.01 eV. r²SCAN relaxed the structures, at its own lattice. The values in HSE06 and a dielectric-dependent r²SCAN hybrid (15.3% exact exchange, which is 1/ε∞ in r²SCAN) are single points on those. Each supercell's energy follows our DFT code's search for lower electronic states, magnetic ones included. The reference is a perfect supercell of 576 atoms with the same length along the line. Forces are under 0.02 eV/Å, at the k-point (¼, ¼, ¼). Charged cells have Kumagai and Oba's correction, with r²SCAN's static permittivity (a mean of 9.8), and the two cells are aligned by the potential at the atoms farthest from the cores. A charge counts only where our own test finds its carriers bound to the defect, and not spread through the cell or along a core. A carrier that only a hybrid's own relaxation would trap is missed.", "search": "At the core the learned potential PET-MAD made 66 relaxations, from unlike sites and from random leaps. At each charge of the main search another learned potential relaxed 45 starts. DFT relaxed 13 structures: the lowest of those and some sites picked for their strain or bonding, and at other charges its own lowest and some with a bond opened. The perfect crystal was searched likewise, with 3 in DFT.", "known_errors": "This kind of calculation missed its small check against measurements. In Si, r²SCAN binds neutral O 44% and neutral B 90% more strongly than measured, and neutral Au 53% more weakly, though measurements average over sites. A weaker check of sites, mostly against images of nitride alloys, passed with 9 of 10: in eight cases in GaN, AlN and diamond (four from one experiment) r²SCAN puts the solute on the observed side of the core, as its size alone would, and in GaN it picks the dislocation that gathers more Al, but not the one that gathers more Mg. Binding energies in other hosts, and the charge levels, are unchecked. In 15 repeats, a cell with 1.8 times the atoms changed r²SCAN's binding by 0.025 eV (3%) on average, and by up to 0.08 eV (20%) for a charged dopant in GaAs. In 5, a longer line changed it by 0.016 eV (1%) on average. In 29 random cases, two searches from different seeds, one twice as wide and neither with exchanges of atoms, gave main values within 0.05 eV in 25. For a vacancy and an interstitial in SiC they differed by 0.6 and 0.7 eV (19 and 66%). In 6 cases the energy at some charge differed by over 0.1 eV, so the other charges and the levels are less sure. On 67 bindings in 14 semiconductors, r²SCAN in VASP differed by 0.024 eV (2%) on average, and at most by 0.18 eV (43%), for Cu in InP. That leaves out five in which VASP ended in another spin state, and those in which it gave no value. In 58 tests of r²SCAN, PBEsol and RPBE on small cells, these settings gave forces within 0.5% of those at 600 eV with the default cores.", "charge": {"at_the_core": 1, "in_the_perfect_crystal": 1}, "binding_energy_eV": {"r²SCAN": 0.98, "HSE06": 0.97, "dielectric-dependent r²SCAN hybrid": 1.0}, "agreement": "All find attraction. They span 0.03 eV, or 3% of their mean size.", "by_charge": {"+2": {"r²SCAN at the core": "4 Si at 2.13–2.24 Å, 1.0 μB, but not stable while the clean core is neutral, so the core itself may hold these carriers", "r²SCAN in the perfect crystal": "not calculated"}, "+1": {"r²SCAN at the core": "4 Si at 2.13–2.24 Å, 0.0 μB", "r²SCAN in the perfect crystal": "4 Si at 2.15 Å, 0.0 μB", "binding_eV": {"r²SCAN": 0.98, "HSE06": 0.97}}, "0": {"r²SCAN at the core": "leaves electrons in a band", "r²SCAN in the perfect crystal": "leaves electrons in a band"}, "−1": {"r²SCAN at the core": "leaves electrons in a band", "r²SCAN in the perfect crystal": "leaves electrons in a band"}}, "charge_levels": {"about": "Transitions between the charges that count, in eV above the perfect crystal's valence edge, so with no shallow, hydrogen-like ones. HSE06 has only the charges that r²SCAN makes stable in or near its gap, at the core or in the crystal. The core's are given only within the window in which the clean core stays neutral, as judged by the clean array's bands and by opening a bond to trap two carriers.", "r²SCAN": {"crystal's_gap": 1.72, "in_the_perfect_crystal": "none found", "window": [0.49, 1.72], "at_the_core": "none found", "binding_eV_with_the_Fermi_level_at_the_window's_ends": [0.98, 0.98]}, "HSE06": {"crystal's_gap": 2.23, "in_the_perfect_crystal": "none found", "window": [0.77, 2.23], "at_the_core": "none found", "binding_eV_with_the_Fermi_level_at_the_window's_ends": [0.97, 0.97]}}, "by_place": {"about": "r²SCAN's binding at each unlike place that it relaxed, with the charge +1 there and in the perfect crystal.", "columns": ["x from the core's middle (Å)", "y", "the clean site's volume (% over the crystal's)", "nearest atoms", "binding (eV)"], "rows": [[-0.3, -2.6, 6.6, "4 Si at 2.13–2.24 Å", 0.98], [-0.3, -2.7, 6.5, "4 Si at 2.13–2.23 Å", 0.88], [1.6, -0.2, 6.8, "4 Si at 2.14–2.22 Å", 0.5], [-1.4, -0.2, 5.5, "4 Si at 2.14–2.21 Å", 0.38], [6.8, -7.8, 0.2, "4 Si at 2.15 Å", 0.03, "between the dislocations"], [0.1, 2.4, -3.0, "4 Si at 2.10–2.15 Å", -0.49]]}, "structures_in_r²SCAN": {"about": "Of the main states. Atoms are given in Å from the guest, with z along the line, and at the core y normal to {111}. The crystal's nearest neighbours are 1.89 Å apart. A Löwdin charge depends on its basis, and suits only a comparison of the two places.", "clean_core": {"period_ang": 6.16, "in_6.16_ang_of_line": {"rings_of_3_4_5_or_7_atoms": {"5": 3}, "atoms_without_their_four_usual_neighbours": {"Si bonded to 3 C and 1 Si": 2}}, "shortest_and_longest_bonds_ang": {"Si–C": [1.84, 2.0], "Si–Si": [2.37, 2.37]}, "least_and_greatest_bond_angle_deg": [91, 124]}, "at_the_core": {"ang_from_the_core's_middle": 2.7, "side": "away from the extra half-plane (stretched)", "clean_site's_Voronoi_volume_percent_over_the_crystal's": 6.6, "clean_site's_neighbours": {"Si": 4}, "electron's_potential_energy_at_the_clean_site_over_the_far_atoms'_eV": -0.35, "nearest_atoms": "4 Si at 2.13–2.24 Å", "ang_off_its_site": 0.05, "host_atoms_that_moved_over_0.3_bonds": 0, "Lowdin_charge_e": -0.13, "moment_added_to_the_cell_muB": 0.0, "charge_correction_eV": 0.09, "atoms": ["P 0.00 0.00 0.00", "Si -1.10 0.65 1.70", "Si -0.03 -2.20 0.11", "Si 2.09 0.62 0.41", "Si -1.16 0.64 -1.81", "C -1.17 2.48 1.25", "C 2.77 -0.11 -1.19", "C -0.04 -0.04 -3.09", "C 0.89 -2.66 -1.43", "C -0.03 -0.04 3.16", "C -2.82 -0.09 1.49", "C -1.85 -2.65 0.03", "C 0.88 -2.65 1.70", "C -2.85 -0.10 -1.64", "Si 1.81 0.56 -2.72", "C 2.12 2.45 0.69", "Si 0.43 3.24 0.59", "C -1.29 2.47 -1.92", "C 2.77 -0.12 1.95"]}, "in_the_perfect_crystal": {"nearest_atoms": "4 Si at 2.15 Å", "ang_off_its_site": 0.0, "host_atoms_that_moved_over_0.3_bonds": 0, "Lowdin_charge_e": -0.09, "moment_added_to_the_cell_muB": 0.0, "charge_correction_eV": 0.09, "atoms": ["P 0.00 0.00 0.00", "Si -1.02 0.72 -1.75", "Si -1.02 0.72 1.75", "Si 2.02 0.72 0.00", "Si 0.00 -2.15 0.00", "C 0.00 0.00 3.13", "C 0.00 0.00 -3.13", "C 0.91 -2.56 1.57", "C 2.72 0.00 -1.57", "C 2.72 0.00 1.57", "C 0.91 -2.56 -1.57", "C -1.81 -2.56 0.00", "C 1.81 2.56 0.00", "C -0.91 2.56 1.57", "C -2.72 0.00 -1.57", "C -0.91 2.56 -1.57", "C -2.72 0.00 1.57"]}}, "run_times": ["r²SCAN relaxation of the host alone in the dipole's cell, with a search for lower electronic states, in our DFT code (576 atoms): 290 s on 16 vCPUs (AMD EPYC).", "a search of a defect's sites and shapes, with the learned potential PET-MAD, 2 runs (576 atoms): 255 to 256 s each on 16 vCPUs (AMD EPYC, Intel Xeon).", "r²SCAN relaxation of the defect in the dipole's cell, with a search for lower electronic states, in our DFT code, 13 runs (576 atoms): 18 to 44 s each on one H100.", "relaxations with a learned potential, and not DFT, 7 runs (576 atoms): 5 to 11 s each on one shared H100.", "HSE06 single point of the defect in the dipole's cell, with a search for lower electronic states, in our DFT code, 2 runs (576 atoms): 31 to 35 s each on one H100.", "HSE06 single point of the host alone in the dipole's cell, with a search for lower electronic states, in our DFT code (576 atoms): 27 s on one H200.", "r²SCAN relaxation of carriers that the clean core traps, in the dipole's cell, with a search for lower electronic states, in our DFT code, 2 runs (576 atoms): 298 to 303 s each on 16 vCPUs (AMD EPYC).", "HSE06 single point of carriers that the clean core traps, in the dipole's cell, with a search for lower electronic states, in our DFT code (576 atoms): 28 s on one H200.", "dielectric-dependent r²SCAN hybrid single point of the defect in the dipole's cell, with a search for lower electronic states, in our DFT code (576 atoms): 39 s on one H100.", "dielectric-dependent r²SCAN hybrid single point of the host alone in the dipole's cell, with a search for lower electronic states, in our DFT code (576 atoms): 38 s on one H200.", "r²SCAN relaxation of the host alone in the perfect supercell, with a search for lower electronic states, in our DFT code (576 atoms): 245 s on 16 vCPUs (AMD EPYC).", "r²SCAN relaxation of the defect in the perfect supercell, with a search for lower electronic states, in our DFT code, 3 runs (576 atoms): 18 to 44 s each on one H100.", "HSE06 single point of the defect in the perfect supercell, with a search for lower electronic states, in our DFT code (576 atoms): 37 s on one H100.", "HSE06 single point of the host alone in the perfect supercell, with a search for lower electronic states, in our DFT code (576 atoms): 29 s on one H200.", "dielectric-dependent r²SCAN hybrid single point of the defect in the perfect supercell, with a search for lower electronic states, in our DFT code (576 atoms): 39 s on one H100.", "dielectric-dependent r²SCAN hybrid single point of the host alone in the perfect supercell, with a search for lower electronic states, in our DFT code (576 atoms): 36 s on one H200."]}